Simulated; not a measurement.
{"formula": "Sc4Te3Se", "space_group": "Cmmm", "property": "surface energy and work function", "of": {"face": "(2 0 1)", "termination": "Sc, with Sc2Te3Se at 0.19 Å beneath it as cut"}, "method": {"name": "r²SCAN on a slab", "program": "dft", "known_error": "In our r²SCAN tests, work functions were 0.2 eV too low on average and up to 0.7 (37 faces of 16 crystals), and five elements' mean surface energies within 21% of measurement; compounds' are untested."}, "notes": ["The surface stress is rough: in our test on one face of a metal, it went from 0.8 to 1.9 N/m with the mesh and the thickness.", "The cut breaks 9.0 Sc–Te (2.90 to 3.08 Å), 3.0 Sc–Se (2.71 Å) and 1.5 Sc–Sc (3.57 Å) bonds per nm², for the two new faces together.", "The slab is bare and stoichiometric. A learned potential (PET-OMat) chose its cut and starting positions, from which r²SCAN relaxed it, with its middle held. A reconstruction may have been missed, and no other thickness was tried.", "The values leave out spin–orbit coupling."], "values": {"surface_energy_J_per_m2": 0.44, "work_function_eV": 3.05, "tensile_surface_stress_averaged_over_directions_N_per_m": 1.6, "outer_atoms_move_out_from_slab_middle_A": {"Sc": -0.34}}, "structure": {"cell": {"a": 8.182, "b": 11.585, "c": 4.091}, "sites": [["Sc", "4g", 0.218, 0, 0], ["Sc", "4j", 0, 0.2301, 0.5], ["Te", "2c", 0.5, 0, 0.5], ["Te", "4e", 0.25, 0.25, 0], ["Se", "2d", 0, 0, 0.5]], "relaxed_in": "r²SCAN", "starting_structure": "a calculated one from the Alexandria database", "slab": {"atoms": 32, "thickness_A": 11.6, "surface_cell": {"a": 8.19, "b": 8.19, "gamma": 90.1}}}, "ground_state": {"method": "r²SCAN", "program": "dft", "energy_above_hull_meV_per_atom": 73, "magnetic_order": "none"}, "run_times": {"this_property": ["The learned potential PET-OMat, first guess at the structure, which DFT may not use (8 atoms): 7 s on 4 vCPUs (AMD EPYC).", "The learned potential PET-OMat, screening and relaxations of candidate slabs, 3 runs (at most 112 atoms): from 45 s (1 face) to 4.5 min (13 faces) on 16 vCPUs (AMD EPYC), summing to 6.1 min.", "r²SCAN relaxation in a fixed cell (24 atoms, 45 k-points, cell with vacuum, 5 steps): 95 s on 4 vCPUs (AMD EPYC 9R45).", "r²SCAN relaxation in a fixed cell, 2 runs (32 atoms, cell with vacuum): 30 s (25 k-points, 4 steps) and 94 s (30 k-points, 6 steps) on 16 vCPUs (AMD EPYC).", "r²SCAN single point (24 atoms, 98 k-points, cell with vacuum): 4 s on one H100 GPU.", "r²SCAN single point (8 atoms, 1,176 k-points): 1.8 min on 4 vCPUs (Intel Xeon Platinum 8488C).", "r²SCAN single point, 4 runs: from 19 s (8 atoms, 1,127 k-points) to 56 s (32 atoms, 56 k-points, cell with vacuum) on 16 vCPUs (AMD EPYC), summing to 2.1 min.", "Together these used 3.0 vCPU-hours and 4 s of an H100.", "These runs were for 3 cuts of its faces together."]}}